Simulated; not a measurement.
{"formula": "Tl3SBr", "space_group": "C2/m", "property": "Bader charges", "method": {"name": "r²SCAN+rVV10, with Bader's analysis of the density", "program": "our DFT code", "known_error": "In our tests on over 100 crystals, our DFT code's and VASP's mean charges of an element differed by 0.01 e in the median, and by about 0.3 e at most, in perchlorates, where our DFT code's match a calculation with all the electrons."}, "notes": ["Sites are numbered by element in the order of the structure's list, and are given only where an element's atoms differ by 0.05 e or more.", "A Bader charge is not an oxidation state: in a salt it's usually smaller, and in an alloy it also counts how the atoms share the space.", "Our own script averages the atoms' charges, and gives any maximum of the density on a bond between two like atoms of a non-metal or metalloid to those atoms.", "The values leave out spin–orbit coupling.", "The remaining notes are on the crystal's structure and ground state.", "Without spin–orbit coupling, a narrow gap in r²SCAN+rVV10 of a compound of Sb, Te, Hg or Tl can be too wide as well as too narrow.", "With spin–orbit coupling a gap in r²SCAN+rVV10 is usually too narrow, so it needn't be nearer the real one than the gap without."], "structure": {"cell": {"a": 12.4, "b": 4.191, "c": 12.447, "beta": 104.17}, "sites": [["Tl", "4i", 0.1065, 0, 0.176], ["Tl", "4i", 0.1277, 0, 0.6075], ["Tl", "4i", 0.3868, 0, 0.0745], ["S", "4i", 0.2277, 0, 0.8452], ["Br", "4i", 0.4291, 0, 0.631]], "relaxed_in": "r²SCAN+rVV10", "starting_structure": "a calculated one from the Alexandria database"}, "values": {"mean_charges_e": {"Tl": 0.55, "S": -0.97, "Br": -0.67}, "charges_of_unlike_sites_e": {"Tl1": 0.55, "Tl2": 0.63, "Tl3": 0.47}, "mean_basin_volumes_Å3": {"Tl": 30.6, "S": 27.9, "Br": 36.8}}, "ground_state": {"method": "r²SCAN+rVV10", "program": "our DFT code", "energy_above_hull_meV_per_atom": 59, "magnetic_order": "none"}, "run_times": {"this_property": ["Our DFT code, r²SCAN+rVV10 single point with Bader charges (10 atoms, 120 k-points): 60 s on 4 vCPUs (Intel Xeon)."]}}